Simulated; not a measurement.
{"formula": "SrIrSn2", "space_group": "Cmcm", "property": "orbital make-up of the electronic states", "method": {"name": "r²SCAN, with Löwdin's projections of the states", "program": "our DFT code", "known_error": "In our tests on 61 crystals, our DFT code and VASP agreed within 0.05 eV on a centre and 1 point on a share nine times in ten, but another choice of orbitals often changes a share by 10 to 60% of itself, and typically moves a centre by 0.1 eV, or by 0.3 for an early metal's d and 0.7 for a metal's p."}, "notes": ["Our DFT code projects the states on free atoms' orbitals, made orthogonal by Löwdin's method, and our own script averages over energy, so counts and shares are approximate.", "A shell's centre is the mean energy of the middle 80% of its filled states, over all its element's atoms, and its marks are the means around their 10% and 90% points. Its count includes its share of the bonds, so a formally empty shell has one too.", "Energies are from the Fermi level, and states are counted down to −12 eV, or −17 for Sn 5s and Sn 5p. A shell may have gaps between its marks, so its centre is a mean and needn't be a level. Weight in a distant band can pull a mark far out, and the centre too.", "Densities of states are of both spins, and are converged to about 5%, except beside narrow peaks and in dips. Those at the Fermi level are averaged over about 0.1 eV, so beside a steep edge they take in its tail.", "The rest of the states lies in shells that aren't named, such as most elements' outer s, or in no orbital, as between the atoms. Most metals' empty p shells aren't projected on, so their neighbours' counts and shares take in part of that weight.", "The empty d shell of Sr is projected on for the shares, and not for the counts.", "The d shell of Sr is wide enough to take in part of the neighbours' states, so its weight at the Fermi level can be too high.", "These states are calculated without spin–orbit coupling, which would split Ir 5d and Sn 5p."], "values": {"filled_shells": {"Ir 5d": {"electrons_per_atom": 8.3, "centre_eV": -2.57, "lower_mark_eV": -4.5, "upper_mark_eV": -1.1}, "Sn 5s": {"electrons_per_atom": 1.5, "centre_eV": -7.6, "lower_mark_eV": -9.9, "upper_mark_eV": -2.8}, "Sn 5p": {"electrons_per_atom": 2.9, "centre_eV": -3.06, "lower_mark_eV": -6.6, "upper_mark_eV": -0.7}}, "states_at_the_fermi_level_per_eV_per_atom": 0.43, "mean_states_per_eV_per_atom_in_ranges_from_the_fermi_level": {"−1.5 to 0 eV": 0.55, "−0.3 to 0 eV": 0.41, "0 to 0.3 eV": 0.42, "0 to 1.5 eV": 0.34}, "shares_at_the_fermi_level_percent": {"Sn 5p": 38, "Ir 5d": 29, "Sr 4d": 18, "Sn 5s": 8, "the rest": 7}, "states_at_the_fermi_level_per_eV_per_atom_of_its_element": {"Sr 4d": 0.31, "Ir 5d": 0.5, "Sn 5s": 0.073, "Sn 5p": 0.33}}, "structure": {"cell": {"a": 4.369, "b": 11.645, "c": 7.658}, "sites": [["Sr", "4c", 0, 0.0599, 0.25], ["Ir", "4c", 0, 0.7849, 0.25], ["Sn", "8f", 0, 0.344, 0.0501]], "relaxed_in": "r²SCAN", "starting_structure": "a calculated one from the Alexandria database"}, "ground_state": {"method": "r²SCAN", "program": "our DFT code", "energy_above_hull_meV_per_atom": 0, "magnetic_order": "none"}, "notes_on_the_results": {"notes": ["Within 1.5 eV of the Fermi level the density of states, per eV and atom and averaged over about 0.1 eV, is highest (0.77) at −1.35 eV. Within 1.5 eV of the Fermi level it is lowest (0.29) at +0.75 eV."]}, "run_times": {"this_property": ["Our DFT code, r²SCAN single point with density of states, 2 runs (8 atoms, 405 k-points, 2,304-point k-mesh for the density of states): 28 to 29 s each on 16 vCPUs (AMD EPYC).", "Of these, the runs added for the analysis of the shells (methods run: r²SCAN) used 7.7 vCPU-minutes.", "Of these, the runs added for the analysis of the Fermi level (methods run: r²SCAN) used 7.5 vCPU-minutes.", "A calculation may also rest on runs that weren't added for it."]}}